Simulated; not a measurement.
{"formula": "Ti2Mn3Fe", "space_group": "R-3m", "property": "relaxed structure and formation energy", "method": {"name": "r²SCAN", "program": "our DFT code", "known_error": "On magnetic metals in our tests, it missed measured formation enthalpies by 0.08 eV per atom and volumes by 2% on average. Its competing phases and elements may have used any of our builds. Put on one zero, their energies agreed within 0.13 meV per atom in nine of ten, but about one magnetic run in fifty ended in another state."}, "notes": ["A learned potential took the relaxation's first steps, and DFT finished it. No distortion of lower symmetry was looked for, except any that an order of spins or orbitals brings, so the crystal may be unstable against one.", "In our tests the cohesive energies of 22 transition metals missed by 0.4 eV per atom on average, and a compound carries its elements' errors in proportion.", "The states at the Fermi level are averaged over about 0.1 eV.", "The formation energy is relative to ω-Ti (lower in r²SCAN than its usual form), antiferromagnetic δ-Mn (lower in r²SCAN than its usual form) and ferromagnetic bcc Fe.", "r²SCAN puts the magnetic metals Cr, Fe and Co too low in energy beside many of their compounds, so one that has been made can seem unstable, most of all where that element is among its competing phases. In our tests, the formation energies of CoSb, Co₂P, Zr₂Co, HfCo₂, FeGe, FeSi and Cr₃Si lay about 0.1 to 0.2 eV per atom above measured ones, but those of Pt's alloys with Cr or Fe (CrPt₃, FePt, FePt₃ and Fe₃Pt) lay about as far below.", "r²SCAN can give a metal moments that are too large, or that the real one lacks, and can choose the wrong order."], "structure": {"cell": {"a": 4.867, "c": 11.624}, "sites": [["Ti", "6c", 0, 0, 0.375], ["Mn", "9d", 0.5, 0, 0.5], ["Fe", "3a", 0, 0, 0]], "relaxed_in": "r²SCAN", "before_relaxation": {"source": "a calculated one from the Alexandria database", "space_group": "R-3m", "cell": {"a": 4.715, "c": 11.869}, "sites": [["Ti", "6c", 0, 0, 0.3761], ["Mn", "9d", 0.5, 0, 0.5], ["Fe", "3a", 0, 0, 0]]}}, "values": {"formation_energy_eV_per_atom": -0.105, "energy_above_hull_meV_per_atom": 50, "cohesive_energy_eV_per_atom": 4.06, "band_gap_eV": 0.0, "states_at_fermi_level_per_eV_per_atom": 0.46, "unenhanced_sommerfeld_coefficient_mJ_per_K2_per_mol_of_atoms": 1.09, "density_g_per_cm3": 6.61, "volume_Å3_per_atom": 13.25, "magnetic_order": "ferrimagnetic", "kind_of_order_is_decided_in_this_method": true, "net_moment_μB_per_formula_unit": 5.41, "dimensions_of_bonding": 3, "is_polar": false, "nearest_neighbours_Å": {"Mn–Fe": 2.39, "Ti–Mn": 2.8}, "neighbours": {"Ti": "9 Mn (3 at 2.80 and 6 at 2.83 Å), 3 Fe at 2.85 Å and 4 Ti (1 at 2.91 and 3 at 2.97 Å)", "Mn": "2 Fe at 2.39 Å, 4 Mn at 2.43 Å and 6 Ti (2 at 2.80 and 4 at 2.83 Å) [icosahedron]", "Fe": "6 Mn at 2.39 Å and 6 Ti at 2.85 Å [icosahedron]"}, "lowest_mixture_of_other_formulas": [{"formula": "TiMn2", "space_group": "P6_3/mmc", "share_of_atoms": 0.75, "formation_energy_eV_per_atom": -0.134, "structure_is_from": "the Materials Project"}, {"formula": "TiFe2", "space_group": "Fd-3m", "share_of_atoms": 0.25, "formation_energy_eV_per_atom": -0.218, "structure_is_by_analogy": true}], "energy_above_that_mixture_meV_per_atom": 50}, "repeats": [{"of": "relaxation and ground state", "report": ["VASP relaxed Ti₂Mn₃Fe again in r²SCAN, from our DFT code's structure but with its own starting spins, with VASP's own PAW files and energies of the elements. Our DFT code's values are in brackets.", "It has space group R-3m, with a = 4.869 Å (4.867 Å), c = 11.625 Å (11.624 Å).", "Formation energy: −0.104 eV per atom (−0.105).", "Volume: 13.26 Å³ per atom (13.25).", "Gap: 0.00 eV (0.00).", "Net moment: 5.42 μB per formula unit (5.41).", "Largest site moment: 2.18 μB (2.17).", "Magnetism: ferrimagnetic, with a net moment of 5.42 μB per formula unit (μ₀M = 0.793 T). The moments within atomic spheres, whose radii are about 0.4 of each atom's shortest bond and so grow with it, are Ti −1.04, Mn 2.18, Fe 1.81 μB.", "This is the lowest state found from 19 collinear starts (two more did not converge). On the structure relaxed from parallel spins, rougher runs with fewer k-points give the states these energies in meV per Mn or Fe atom, by the share of pairs that are opposed: this order (none of Fe–Mn at 2.39 Å and all of Mn–Ti at 2.80 Å), 0; 1/3 of Fe–Mn at 2.39 Å and 2/3 of Mn–Ti at 2.80 Å (0.5 μB on Ti), +55; 2/3 of Fe–Mn at 2.39 Å (0.1 μB on Ti and 1.4 μB on Fe), +95. Some spins of a parallel start turned over by themselves, so there is no relaxed parallel state to compare with. The list leaves out further states, from +99 up."], "run_times": {"this_calculation": ["The learned potential PET-OMat, finite-difference Hessian to precondition DFT's relaxation, 3 runs (6 atoms): 7 to 11 s each on 4 vCPUs, summing to 25 s."]}}], "notes_on_the_results": {"notes": ["The hull is built from a list of measured and predicted phases of these elements, in the same method. Most of those were relaxed by a learned potential and then loosely by DFT, which in a few left the potential's cell as it was. Where a further search of such a phase's structure and magnetic order ended lower and lowers the hull, that result counts.", "The TiFe₂ in the mixture lies 7 meV per atom below a measured form, which is in space group P6_3/mmc (COD 1539904).", "Another structure of this formula, one from OQMD in space group P6_3/mmc, lies 9 meV per atom above the crystal."]}, "run_times": {"relaxation_and_ground_state": ["The learned potential PET-OMat, first guess at the structure, which DFT may not use (6 atoms): 7 s on 4 vCPUs (AMD EPYC).", "Our DFT code, r²SCAN single point, 2 runs (6 atoms, spin-polarised): 18 s (5×5×5 k-mesh) and 28 s (8×8×8 k-mesh, light settings) on 4 vCPUs (AMD EPYC).", "Our DFT code, r²SCAN relaxation, 3 runs (6 atoms, 8×8×8 k-mesh, spin-polarised): from 15 s (8 steps) to 30 s (10 steps) on 16 vCPUs (AMD EPYC), summing to 74 s.", "Our DFT code, r²SCAN single point, 20 runs: from 7 s (6 atoms, 8×8×8 k-mesh, light settings) to 38 s (6 atoms, 8×8×8 k-mesh, spin-polarised, light settings) on 4 vCPUs (AMD EPYC), summing to 6.0 min.", "Our DFT code, r²SCAN single point, 3 runs (spin-polarised): from 11 s (12 atoms, 256 k-points, light settings) to 18 s (6 atoms, 1,100 k-points) on 16 vCPUs (AMD EPYC), summing to 47 s.", "Our DFT code, r²SCAN single point with band energies (6 atoms, 11×11×11 k-mesh, bands at 288 k-points, spin-polarised): 16 s on 16 vCPUs (Intel Xeon).", "Together these used 64 vCPU-minutes."]}}